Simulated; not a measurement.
{"formula": "V7Ga", "space_group": "I4/mmm", "property": "relaxed structure and formation energy", "method": {"name": "r²SCAN", "program": "dft", "known_error": "On magnetic metals in our tests, it missed measured formation enthalpies by 0.08 eV per atom and volumes by 2% on average. Its competing phases and elements may have used one too. Put on one zero, their energies agreed within 0.13 meV per atom in nine of ten, but about one magnetic run in fifty ended in another state."}, "notes": ["A learned potential took the relaxation's first steps, and DFT finished it. No distortion of lower symmetry was looked for, except any that an order of spins or orbitals brings, so the crystal may be unstable against one.", "The hull is built from a list of measured and predicted phases of these elements, in the same method. Most of those were relaxed by a learned potential and then loosely by DFT, which in a few left the potential's cell as it was.", "In our tests the cohesive energies of 22 transition metals missed by 0.4 eV per atom on average, and a compound carries its elements' errors in proportion.", "The states at the Fermi level are averaged over about 0.1 eV.", "A label such as V1 counts that element's sites, in the structure's order.", "The formation energy is relative to bcc V and α-Ga.", "r²SCAN can give a metal moments that are too large, or that the real one lacks, and can choose the wrong order."], "structure": {"cell": {"a": 4.246, "c": 12.129}, "sites": [["V", "2a", 0, 0, 0], ["V", "4e", 0, 0, 0.2471], ["V", "8g", 0, 0.5, 0.1309], ["Ga", "2b", 0, 0, 0.5]], "relaxed_in": "r²SCAN", "before_relaxation": {"source": "a calculated one from the Alexandria database", "space_group": "I4/mmm", "cell": {"a": 4.243, "c": 12.104}, "sites": [["V", "2a", 0, 0, 0], ["V", "4e", 0, 0, 0.2468], ["V", "8g", 0, 0.5, 0.1306], ["Ga", "2b", 0, 0, 0.5]]}}, "values": {"formation_energy_eV_per_atom": -0.106, "energy_above_hull_meV_per_atom": 40, "cohesive_energy_eV_per_atom": 4.55, "band_gap_eV": 0.0, "states_at_fermi_level_per_eV_per_atom": 0.78, "unenhanced_sommerfeld_coefficient_mJ_per_K2_per_mol_of_atoms": 1.84, "density_g_per_cm3": 6.47, "volume_Å3_per_atom": 13.67, "magnetic_order": "antiferromagnetic", "kind_of_order_is_decided_in_this_method": true, "net_moment_μB_per_formula_unit": 0.0, "dimensions_of_bonding": 3, "is_polar": false, "nearest_neighbours_Å": {"V–V": 2.55, "V–Ga": 2.65}, "neighbours": {"V1": "10 V (8 at 2.65 and 2 at 3.00 Å) and 4 Ga at 3.00 Å", "V2": "13 V (4 at 2.55, 4 at 2.59 and 5 at 3.00 Å) and 1 Ga at 3.07 Å", "V3": "12 V at 2.55 to 3.18 Å and 2 Ga at 2.65 Å", "Ga": "14 V (8 at 2.65, 4 at 3.00 and 2 at 3.07 Å)"}, "lowest_mixture_of_other_formulas": [{"formula": "V3Ga", "space_group": "Fm-3m", "share_of_atoms": 0.5, "formation_energy_eV_per_atom": -0.278, "structure_is_from": "our own calculations"}, {"formula": "V", "share_of_atoms": 0.5}], "energy_above_that_mixture_meV_per_atom": 32}, "notes_on_the_results": {"notes": ["The crystal lies 40 meV per atom above another structure of this formula, one from our own calculations in space group F4_132. That structure has a formation energy of −0.147 eV per atom and 13.4 Å³ per atom, and is listed with 16 atoms in its primitive cell. On its own mesh of k-points, that structure's gap is zero in r²SCAN.", "The relaxed crystal is itself among the listed phases, one from Alexandria."]}, "run_times": {"relaxation_and_ground_state": ["The learned potential PET-OMat, first guess at the structure, which DFT may not use (8 atoms): 21 s on 4 vCPUs (AMD EPYC).", "r²SCAN single point, 23 runs: from 6 s (8 atoms, 288 k-points, light settings) to 35 s (8 atoms, 288 k-points, spin-polarised, light settings) on 4 vCPUs (AMD EPYC), summing to 7.4 min.", "r²SCAN single point, 11 runs (spin-polarised): from 12 s to 20 s (both of those: 16 atoms, 144 k-points, light settings) on 16 vCPUs (AMD EPYC), summing to 3.0 min.", "r²SCAN relaxation, 6 runs (spin-polarised): from 11 s (8 atoms, 400 k-points, 4 steps) to 36 s (16 atoms, 243 k-points, 9 steps) on 16 vCPUs (AMD EPYC), summing to 1.8 min.", "r²SCAN single point, 10 runs (spin-polarised, light settings): from 67 s to 4.7 min (both of those: 8 atoms, 288 k-points) on 4 vCPUs (AMD EPYC), summing to 21 min.", "r²SCAN single point (16 atoms, 144 k-points, spin-polarised, light settings): 1.9 min on 16 vCPUs (AMD EPYC).", "r²SCAN single point with band energies (8 atoms, 784 k-points, bands at 328 k-points, spin-polarised): 24 s on 16 vCPUs (AMD EPYC).", "Together these used 3.8 vCPU-hours."]}}